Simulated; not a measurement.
{"formula": "NpCm2N4", "space_group": "Pbam", "property": "refractive index and optical absorption", "method": {"name": "r²SCAN by independent particles, moved to HSE06's gap, without excitons, local fields, phonons or spin–orbit coupling", "program": "dft", "known_error": "In our test on PbTe, whose gap spin–orbit coupling nearly closes, this method falsely made it a solar cell of 28% efficiency."}, "notes": ["Spin–orbit coupling, which is left out, splits a partly filled f shell, and may change the gap and this spectrum markedly.", "The onsets share the error of HSE06's gap. We have no test on such magnets, and in our tests on four magnetic dioxides of actinides HSE06 missed the measured gap by 0.3 eV on average.", "Coordinates of k are in the reciprocal axes of the conventional cell.", "The remaining notes are on the crystal's structure and ground state.", "Nearly all the compounds of Cm from which the hull is built are copies of like elements' compounds, so a missing competing phase is likelier than usual.", "A partly filled 5f shell has several states in r²SCAN, and a calculation can end in one that is up to 0.1 eV per atom above the lowest, with another gap and another ranking of the magnetic orders.", "The ground state's moments on neptunium are the spins alone, without the orbital moments that spin–orbit coupling brings. The real moments on neptunium, and their order, may be quite different, or they may vanish.", "r²SCAN puts the filled 5f levels of neptunium too high and the empty ones too low, so the real gap may be much wider than r²SCAN's.", "The ground state's two gaps alone don't show whether spin–orbit coupling has inverted the bands.", "With spin–orbit coupling a gap in r²SCAN is usually too narrow, unless the bands are inverted, so it needn't be nearer the real one than the gap without.", "r²SCAN can choose the wrong magnetic order, or give one to a crystal that really has none."], "caution": "Some of these results are doubtful; see the notes after them.", "structure": {"cell": {"a": 5.895, "b": 9.884, "c": 3.552}, "sites": [["Np", "2a", 0, 0, 0], ["Cm", "4h", 0.0634, 0.3229, 0.5], ["N", "4g", 0.1377, 0.8098, 0], ["N", "4h", 0.2277, 0.0448, 0.5]], "relaxed_in": "r²SCAN", "starting_structure": "a guess, made by putting other elements into another crystal's structure, with its cell estimated from like compounds, by learned potentials and a fit to DFT's volumes"}, "values": {"refractive_index_at_long_wavelengths": 3.02, "electronic_permittivity": 9.12, "refractive_index_at_589_nm": 3.47, "refractive_index_at_589_nm_by_polarisation": {"along a": 3.51, "along b": 3.44, "along c": 3.46}, "birefringence_at_long_wavelengths": 0.054, "birefringence_at_589_nm": 0.066, "abbe_number": null, "onset_of_direct_absorption_at_1_per_μm_eV": 2.06, "onset_above_band_gap_eV": 1.25, "onset_of_direct_absorption_at_10_per_μm_eV": 2.47, "direct_absorption_at_589_nm_per_μm": 1.4, "efficiency_of_an_ideal_solar_cell_0.5_μm_thick_by_direct_absorption_percent": 7.0}, "ground_state": {"method": "r²SCAN", "program": "dft", "energy_above_hull_meV_per_atom": 0, "magnetic_order": "ferromagnetic"}, "notes_on_the_results": {"notes": ["Spin–orbit coupling takes much of r²SCAN's gap, so this spectrum, which lacks it, may be far from the real one.", "Every transition is moved up by 1.00 eV, which makes the least direct gap 1.54 eV, as in HSE06. The band gap in HSE06 is 0.81 eV, and without phonons nothing is absorbed between the two.", "The transition across r²SCAN's least direct gap, at the zone-boundary point k = (0, 0, 0.5), is forbidden or nearly so: its Kane energy 2|p|²/m is under 0.01 eV. The first transition at that point whose mean Kane energy is 1 eV or more lies 0.82 eV higher.", "Direct absorption that is under 1 per μm, but can still matter in a thick piece, begins at the least direct gap of 1.54 eV.", "Some polarisation reaches 1 per μm at 1.95 eV, and at 2.24 eV all of them do, a spread of 0.29 eV. By axis, it is first reached at 1.95 eV along a, 2.24 eV along b and 2.09 eV along c.", "Up to 9 eV, the mean ε₂, smoothed by 0.1 eV, has a peak of 9.6 at 4.6 eV.", "Light of 589 nm lies above the direct gap, so the index there is the real part of a complex one, which we haven't tested and which can change fast with the wavelength. The mean index rises by 0.4465 from 656 to 486 nm, for an Abbe number of 5.5, which doesn't count, since the crystal absorbs at or near those wavelengths.", "Sunlight (AM1.5G) offers 54.1 mA/cm² above the band gap of 0.81 eV, of which a film 500 nm thick on a mirror, with no reflection at its front, absorbs 15.5 by direct transitions. With only the radiative loss of a perfect absorber with that gap, a film's efficiency would be 7.0%. With so indirect a gap a real film also absorbs with a phonon's help, as silicon does, and could be far more efficient. That is as uncertain as the absorption near the edge.", "The shift exceeds the gap that it corrects, so the strength of the absorption near the edge is uncertain. Where that absorption is strong, the index is uncertain too, even at long wavelengths. In a magnet one shift for all transitions is crude, and those within an ion's own shell, which colour many such crystals, are missing. With Np and Cm, spin–orbit coupling could lower the edge by anything from almost nothing to about 1.2 eV, and no value from this spectrum is corrected for that. If p, d or f levels of Np and Cm form a band edge, spin–orbit coupling mixes them, which can brighten a weak or forbidden transition, though not one that parity forbids, and can shrink the spread between polarisations. r²SCAN misplaces the f levels of Np and Cm, so the transitions from or to them are unreliable.", "The remaining notes are on the crystal's structure and ground state.", "The gap depends on the magnetic order: on the k-points of the final runs in r²SCAN, an order with opposed spins at +4.5 meV per Np or Cm atom has a gap about 0.5 eV wider than the given order's."]}, "run_times": {"this_property": ["HSE06 single point with band energies, 2 runs (14 atoms, 54 k-points, bands at 4 k-points, spin-polarised): 4.4 to 5.0 min each on 16 vCPUs (Intel Xeon).", "PBEsol+U single point, 2 runs (14 atoms, 18 k-points, spin-polarised): 31 to 47 s each on 4 vCPUs (Intel Xeon).", "PBEsol+U search for the lowest filling of the orbitals (14 atoms, 18 k-points, spin-polarised, light settings): 8.6 min on 4 vCPUs (Intel Xeon).", "r²SCAN single point with independent-particle optics, 2 runs (14 atoms, 192 k-points, spin-polarised): 77 s (1 k-point for the optics, 91 empty bands) and 15 min (116 empty bands, k·p interpolation between the k-points) on 16 vCPUs (Intel Xeon).", "Together these used 7.5 vCPU-hours."]}}